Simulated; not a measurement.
{"formula": "AuScSnS3", "space_group": "Cmcm", "property": "orbital make-up of the electronic states", "method": {"name": "r²SCAN, with Löwdin's projections of the states", "program": "our DFT code", "known_error": "In our tests on 61 crystals, our DFT code and VASP agreed within 0.05 eV on a centre and 1 point on a share nine times in ten, but another choice of orbitals often changes a share by 10 to 60% of itself, and typically moves a centre by 0.1 eV, or by 0.3 for an early metal's d and 0.7 for a metal's p."}, "notes": ["Our DFT code projects the states on free atoms' orbitals, made orthogonal by Löwdin's method, and our own script averages over energy, so counts and shares are approximate.", "A shell's centre is the mean energy of the middle 80% of its filled states, over all its element's atoms, and its marks are the means around their 10% and 90% points. Its count includes its share of the bonds, so a formally empty shell has one too.", "Energies are from the valence-band top, and states are counted down to −12 eV, or −17 for Sc 3d, Sn 5s, Sn 5p and S 3p. A shell may have gaps between its marks, so its centre is a mean and needn't be a level. Weight in a distant band can pull a mark far out, and the centre too.", "The shares of the highest filled and the lowest empty state are means over any states that are degenerate with them. Those within 0.3 eV can differ, since a flatter band nearby can outweigh that state.", "The rest of the states lies in shells that aren't named, such as most elements' outer s, or in no orbital, as between the atoms. Most metals' empty p shells aren't projected on, so their neighbours' counts and shares take in part of that weight.", "The d shell of Sc is wide enough to take in part of the neighbours' states, so its weight in the filled states can be too high.", "These states are calculated without spin–orbit coupling, which would split Au 5d and Sn 5p."], "structure": {"cell": {"a": 3.824, "b": 14.033, "c": 10.024}, "sites": [["Au", "4c", 0, 0.3418, 0.25], ["Sc", "4a", 0, 0, 0], ["Sn", "4c", 0, 0.6839, 0.25], ["S", "4c", 0, 0.0511, 0.25], ["S", "8f", 0, 0.3751, 0.0217]], "relaxed_in": "r²SCAN", "starting_structure": "a calculated one from the Open Quantum Materials Database"}, "values": {"filled_shells": {"Au 5d": {"electrons_per_atom": 9.5, "centre_eV": -4.28, "lower_mark_eV": -5.6, "upper_mark_eV": -2.2}, "Sc 3d": {"electrons_per_atom": 1.6, "centre_eV": null, "lower_mark_eV": null, "upper_mark_eV": -1.4}, "Sn 5s": {"electrons_per_atom": 1.8, "centre_eV": -6.06, "lower_mark_eV": -9.6, "upper_mark_eV": -0.8}, "Sn 5p": {"electrons_per_atom": 1.8, "centre_eV": null, "lower_mark_eV": null, "upper_mark_eV": -1.9}, "S 3p": {"electrons_per_atom": 4.7, "centre_eV": -3.29, "lower_mark_eV": -5.9, "upper_mark_eV": -1.5}}, "shares_within_0.3_eV_of_the_valence_band_top_percent": {"S 3p": 42, "Sn 5s": 19, "Au 5d": 18, "Sn 5p": 8, "Sc 3d": 7, "the rest": 7}, "shares_within_0.3_eV_of_the_conduction_band_bottom_percent": {"Sc 3d": 33, "Sn 5p": 30, "S 3p": 15, "Au 5d": 6, "Sn 5s": 1, "the rest": 15}, "shares_of_the_highest_filled_state_percent": {"S 3p": 41, "Au 5d": 20, "Sn 5s": 18, "Sn 5p": 13, "the rest": 8}, "shares_of_the_lowest_empty_state_percent": {"Sc 3d": 35, "Sn 5p": 29, "S 3p": 14, "Au 5d": 5, "the rest": 17}}, "ground_state": {"method": "r²SCAN", "program": "our DFT code", "energy_above_hull_meV_per_atom": 39, "magnetic_order": "none"}, "notes_on_the_results": {"notes": ["Part of Sc 3d lies far down, among the s bands, which pull its lower mark down to −10.2 eV, and can pull its centre too, which comes out at −3.51 eV, so neither is given as a value.", "Part of Sn 5p lies far down, among the s bands, which pull its lower mark down to −12.5 eV, and can pull its centre too, which comes out at −4.93 eV, so neither is given as a value.", "The remaining notes are on the crystal's structure and ground state.", "At its size, the gap in r²SCAN is typically 20 to 40% too narrow, by our tests, and can be under half the real one."]}, "run_times": {"this_property": ["Our DFT code, r²SCAN single point with density of states (12 atoms, 192 k-points, 1,350-point k-mesh for the density of states): 33 s on 16 vCPUs (AMD EPYC)."]}}